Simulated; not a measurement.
{"formula": "AgIn6Ga3", "space_group": "P2_1/c", "property": "electric field gradients and quadrupole couplings", "method": {"name": "r²SCAN", "program": "dft", "known_error": "In our tests on 74 crystals, 83 quadrupole couplings of various elements lay typically 10% from the measured ones, and within 25% four times in five, though small ones can be far off."}, "notes": ["The gradients are for atoms at rest. Vzz is the tensor's principal value of largest size. A coupling is the size of eQVzz/h, for the isotope's tabulated quadrupole moment Q (Stone, IAEA, INDC(NDS)-0833, 2021). A site's number counts its element's sites in the structure's order.", "Spin–orbit coupling is left out, which can move the gradients at and beside In. In our tests it moved some heavy elements' by next to nothing, and Bi's in Bi₂Se₃ by over half."], "caution": "Some of these results are doubtful; see the notes after them.", "values": {"sites": {"Ag": {"Vzz_1e21_V_per_m2": 2.53, "asymmetry": 0.11}, "In1": {"Vzz_1e21_V_per_m2": 10.7, "asymmetry": 0.51, "isotope": "115In", "quadrupole_coupling_size_MHz": 200, "highest_NQR_line_MHz": 32.7}, "In2": {"Vzz_1e21_V_per_m2": -3.49, "asymmetry": 0.64, "isotope": "115In", "quadrupole_coupling_size_MHz": 65.1, "highest_NQR_line_MHz": 10.5}, "In3": {"Vzz_1e21_V_per_m2": -4.28, "asymmetry": 0.54, "isotope": "115In", "quadrupole_coupling_size_MHz": 79.9, "highest_NQR_line_MHz": 13.0}, "Ga1": {"Vzz_1e21_V_per_m2": 1.68, "asymmetry": 0.42, "Vzz_axis": "at 84° to its shortest bond (to In)", "isotope": "69Ga", "quadrupole_coupling_size_MHz": 6.94, "highest_NQR_line_MHz": 3.57}, "Ga2": {"Vzz_1e21_V_per_m2": 2.85, "asymmetry": 0.49, "Vzz_axis": "at 88° to its shortest bond (to In)", "isotope": "69Ga", "quadrupole_coupling_size_MHz": 11.8, "highest_NQR_line_MHz": 6.12}}}, "structure": {"cell": {"a": 7.463, "b": 6.639, "c": 11.939, "beta": 127.63}, "sites": [["Ag", "2a", 0, 0, 0], ["In", "4e", 0.0737, 0.1237, 0.2518], ["In", "4e", 0.225, 0.117, 0.5849], ["In", "4e", 0.4328, 0.6154, 0.5809], ["Ga", "2d", 0.5, 0, 0.5], ["Ga", "4e", 0.2898, 0.7538, 0.7539]], "relaxed_in": "r²SCAN", "starting_structure": "a calculated one from the Alexandria database"}, "ground_state": {"method": "r²SCAN", "program": "dft", "energy_above_hull_meV_per_atom": 52, "magnetic_order": "none"}, "notes_on_the_results": {"notes": ["At Ga1, a coarser mesh of k-points changes the gradient by 9%.", "By Löwdin's projections, Ga1's p orbital along the axis of Vzz holds 0.67 electrons, and the two across it 0.73 each on average; Ga2's p orbital along the axis of Vzz holds 0.64 electrons, and the two across it 0.69 each on average. These counts move charge from anions to cations, so they compare only between sites with like neighbours, and to about 0.03 electron. In our tests an imbalance of under 0.2 electron followed the gradient poorly.", "At Ag, In1, In2 and In3, a coarser mesh of k-points may change the gradient by up to a quarter, or by 0.04 × 10²¹ V/m² where it is small.", "The remaining notes are on the crystal's structure and ground state.", "The crystal's relaxation moved far from the starting structure."]}, "run_times": {"this_property": ["r²SCAN single point with electric field gradients, 2 runs (20 atoms): 36 s (200 k-points) and 72 s (420 k-points) on 16 vCPUs (Intel Xeon).", "r²SCAN single point (20 atoms, 200 k-points): 54 s on 16 vCPUs (Intel Xeon).", "Together these used 43 vCPU-minutes."]}}